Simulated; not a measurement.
{"formula": "AgCuS", "space_group": "Pnma", "property": "point defect", "of": {"defect": "Mg on Cu's site"}, "method": {"name": "HSE06 supercell at one k-point, with the atoms held where r²SCAN left them after a search in PBEsol, and corrected for its size", "program": "VASP 6.6.1, with our DFT code for the band gap and the permittivities, and pydefect 0.10.1 for the correction"}, "notes": ["Charges from +1 to −1 were calculated, in a supercell of 48 atoms whose images lie 10.3 Å apart. There, at one mean-value k-point, away from Γ, VASP relaxed eleven defect structures with PBEsol, and then, with r²SCAN, the best at each charge that the defect held. A relaxation stops, often at its first step in the second functional, once it is predicted to gain under 4 meV more in the first or 8 meV in the second, and that gain is counted. One that runs out of steps may have up to 50 meV left. The size correction (after Kumagai and Oba) uses a static permittivity of 12 to 22 by axis.", "This Mg has its usual valence at a charge of +1, so at −1 the last electrons may be trapped on the host's atoms beside it, or lie in its own 3s shell. Only the nearest neighbours are listed, so longer bonds may be left out.", "The remaining notes are on the crystal's structure and ground state.", "A measured crystal that otherwise matches it is reported with a distortion to a lower symmetry, which the calculated one lacks.", "r²SCAN puts Cu's and Ag's filled d levels too high, so such a compound's gap is typically 0.6 to 1.1 eV too narrow, and can close."], "caution": "Some of these results are doubtful; see the notes after them.", "structure": {"cell": {"a": 8.156, "b": 3.98, "c": 6.577}, "sites": [["Ag", "4c", 0.0127, 0.25, 0.1787], ["Cu", "4c", 0.24, 0.25, 0.8015], ["S", "4c", 0.2268, 0.25, 0.4519]], "relaxed_in": "r²SCAN", "starting_structure": "a measured one from the Crystallography Open Database"}, "values": {"host_band_gap_eV": 1.22, "stable_charges": [1, -1], "further_charges_may_be_stable": true, "transition_levels": [{"charges": "+1/-1", "above_valence_band_eV": 1.09, "below_conduction_band_eV": 0.13}]}, "ground_state": {"method": "r²SCAN", "program": "our DFT code", "energy_above_hull_meV_per_atom": 17, "magnetic_order": "none"}, "notes_on_the_results": {"notes": ["VASP then ran HSE06 on three of the defect's structures and on the perfect cell, with the atoms held. Those are the states that were stable in r²SCAN or might become so, and the hybrid hasn't tested any other charge. The valence-band top is the perfect cell's highest level, moved by r²SCAN's step from its k-point to the true top, and the gap of 1.2 eV is HSE06's by our DFT code.", "As the Fermi level rises through the gap, the defect's charge goes from +1 to −1. (+1/−1) lies 1.09 eV above the valence-band top and 0.13 eV below the conduction-band bottom. It takes more than one electron at once, but there the charge 0 lies 0.04 eV higher by a hydrogen-like estimate, so near that a negative U isn't shown.", "Counting from the valence-band top, the study from r²SCAN's energies, in the same gap, has (+1/−1) at 1.09 eV.", "At a charge of +1, it has 3 S at 2.36 Å, where Cu had 3 S at 2.24 to 2.30 Å, and lies 0.3 Å off the site. At a charge of −1, it has 3 S at 2.46 Å, 3 Ag at 2.77 to 2.95 Å and 1 Cu at 2.85 Å, where Cu had 3 S at 2.24 to 2.30 Å and 2 Ag at 2.95 Å, and lies 0.7 Å off the site.", "At a charge of −1 at least one starting structure didn't settle, or rearranged the whole cell, and is left out.", "The remaining notes are on the crystal's structure and ground state.", "The crystal's relaxation began in space group Pmc2_1 with 12 atoms in the primitive cell, and ended within 0.03 Å of the higher symmetry of space group Pnma."], "on_the_method": {"known_error": "Twenty donors' levels were 0.13 eV from measured ones on average, but the eight deeper than 0.1 eV were 0.3 off and the worst 1.2."}}, "run_times": {"this_property": ["Our DFT code, r²SCAN single point (12 atoms, 54 k-points): 10 s on 4 vCPUs (AMD EPYC).", "Our DFT code, HSE06 single point with band energies (12 atoms, 72 k-points, bands at 2 k-points): 2.3 min on 16 vCPUs (AMD EPYC).", "Our DFT code, r²SCAN single point with band energies (12 atoms, 108 k-points, bands at 4 k-points): 13 s on 4 vCPUs (AMD EPYC).", "Our DFT code, r²SCAN DFPT Γ-point phonons, permittivity and Born charges with their ground state (12 atoms, 200 k-points, further k-points of its own for the field's response): 2.1 min on 16 vCPUs (AMD EPYC).", "pydefect, finite-size charge corrections, 12 runs: 2 to 4 s each on 4 vCPUs, summing to 41 s.", "Its runs, timed or not, include those on the perfect crystal, and the semilocal search for the defect's structures."]}}